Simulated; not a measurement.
{"material": "amorphous SiO₂/largely crystalline HfO₂ with an oxide layer of 75% Al and 25% Zr", "family": "dipole layers between amorphous silica and largely crystalline hafnia", "design": {"dopant": "Al", "codopant": "Zr", "share": 25}, "added_cations_1e14_per_cm2": {"Al": 5.44, "Zr": 1.81}, "method": "Learned potentials made this structure. NEP89 quenched the two films, and PET-MAD relaxed them, and then, with every mass set to 25 u, melted the middle of the stack at 5000 K, held it at 3200 K for 4.5 ps, cooled it to 1400 K in 9 ps and then to 100 K, and relaxed it. r²SCAN at 500 eV (PAW, Γ point, dipole correction) then relaxed it for up to 12 steps, towards 0.12 eV/Å. Atoms tagged 0 stayed where the potentials put them, and those tagged 2 moved as one body. The undoped stacks' and crystalline oxides' values were calculated beforehand in the DFT code, with the same PAW files. A threshold shift is the vacuum step of a blank, which is the same stack with a layer of HfO₂, less this stack's.", "check_against_measurements": "This method missed its check: for six elements, differences between mean shifts were 0.32 V off, where 0.25 was allowed and predicting no change gives 0.44. That supports a large change's direction, and not its size. The other quantities are unchecked. Measured with Al alone, in other stacks: +40 mV for each 10¹⁴/cm² (Suarez-Segovia et al., IEEE Electron Device Letters), and +0.12 V for 0.56 nm of its oxide (Zheng et al., IEEE Transactions on Electron Devices, 2022). No measured shift was compared for Zr.", "limits": "There is no silicon channel, gate metal or fixed charge, and the layer was put at the interface by hand. The potentials have no explicit long-range electrostatics. PET-MAD's energies favour large dipoles more than r²SCAN's do, so it probably exaggerates differences between layers. The slab's free faces can set its gap. The melt's height is fixed by an assumed volume for each oxide, which the added thickness mostly repeats.", "note": "This is one small glass. Its step scatters from glass to glass by 0.6 to 1.2 V, depending on the layer, so only the mean of many is a prediction. A state's shares are as the DFT code divides it among the atoms, and another division would give other shares.", "zero_of_the_shifts": "The blank only adds HfO₂ to HfO₂, which should shift nothing, yet its vacuum step lies 0.26 ± 0.05 V from that of the stack with no layer, for an unknown cause. So the zero of these shifts is unsure by about that much, and those from the blank were mostly more negative than the measured ones.", "threshold_shift_of_all_cells_V": {"mean": 0.137, "standard_error": 0.077, "cells": 126, "mean_from_the_stack_with_no_layer": 0.397}, "r2SCAN": {"vacuum_step_hafnia_less_silica_eV": -1.468, "slab_gap_eV": 4.172, "highest_filled_state_shares": {"Si": 0.0, "O": 0.95, "Hf": 0.01, "Zr": 0.0, "Al": 0.04}, "lowest_empty_state_shares": {"Si": 0.0, "O": 0.33, "Hf": 0.17, "Zr": 0.49, "Al": 0.01}, "threshold_shift_V": -0.614, "largest_force_left_eV_per_angstrom": 0.102, "dopants": {"Al": {"effective_coordination_number": 3.95, "oxygen_bond_angstrom": 1.779, "share_of_its_oxygens_on_Si": 0.5, "share_of_its_oxygens_on_Hf": 0.45}, "Zr": {"effective_coordination_number": 5.84, "oxygen_bond_angstrom": 2.116, "share_of_its_oxygens_on_Si": 0.23, "share_of_its_oxygens_on_Hf": 0.62}}, "Si_O_Si_bridges": 42, "oxygens_on_one_Si": 12, "O_O_bonds": 0}, "structure_from_the_learned_potentials": {"cell_angstrom": [10.5, 10.5, 28.0], "elements": "Si Si Si O O Si O Si O O O O O Si O Si O Si O O O Si O O Si O O O O O Si Si Si O Si Si O Si O O O O Si O Si O O O O O Si Si O O O Si Si O O O Si O O Si O O O O O O O O Hf O O O Hf O O O O O O O O O O O Hf Hf O O O O Hf O Hf Hf Hf Hf Hf O O O O Hf O Hf O Hf Hf O O O O Hf O O Hf O Hf Hf Hf O O Hf Hf O Hf Hf O O O O Hf O O O O O O O O O O O Zr Al O Al Al O O Al Zr O Al O O O O O O O Al", "tags": "100000100111101010100010000011111100110000011010001111111110111101101000122212212212222111111221112121211212122211211122211221112212212111221221111111111111111111111", "positions_angstrom": [[9.042, 1.764, 13.611], [4.351, 6.326, 8.6], [2.448, 8.462, 7.751], [2.838, 4.144, 5.911], [7.627, 9.33, 5.053], [5.653, 1.527, 7.5], [5.27, 0.645, 8.773], [7.677, 0.293, 5.747], [6.146, 0.677, 6.181], [0.865, 2.307, 10.801], [8.167, 6.23, 12.132], [5.7, 5.472, 11.793], [9.339, 8.597, 15.626], [7.079, 5.138, 5.853], [6.498, 0.18, 14.907], [1.261, 4.443, 6.16], [3.949, 6.275, 10.123], [0.442, 7.311, 6.101], [4.269, 9.511, 10.583], [1.574, 8.473, 6.367], [0.241, 3.421, 5.359], [9.214, 2.897, 5.676], [1.44, 5.935, 9.869], [8.537, 1.519, 5.016], [8.112, 7.9, 5.683], [5.745, 7.101, 8.441], [7.882, 7.853, 7.304], [10.353, 6.924, 7.552], [9.598, 5.283, 9.623], [9.135, 1.345, 9.535], [0.655, 8.668, 10.384], [10.199, 1.154, 10.77], [6.735, 6.617, 11.407], [9.781, 7.784, 10.495], [7.291, 6.694, 8.293], [4.309, 4.074, 6.589], [6.367, 8.186, 11.508], [6.112, 1.244, 13.7], [3.362, 9.729, 8.099], [4.557, 2.524, 6.901], [8.149, 4.062, 5.291], [8.451, 0.153, 7.165], [8.473, 1.536, 8.033], [9.575, 1.032, 12.26], [3.93, 0.023, 9.375], [7.405, 5.312, 7.445], [1.381, 8.481, 8.97], [3.285, 7.091, 7.665], [7.002, 2.208, 8.103], [9.685, 7.836, 5.249], [5.14, 9.209, 11.904], [9.286, 6.281, 10.919], [7.595, 6.552, 9.908], [1.58, 7.958, 11.535], [5.122, 9.391, 17.076], [2.417, 0.793, 13.892], [2.487, 2.129, 11.053], [0.414, 10.216, 10.577], [3.688, 0.103, 14.618], [4.376, 4.826, 8.024], [1.522, 6.342, 11.452], [6.279, 5.23, 14.958], [3.338, 3.492, 11.125], [0.352, 5.668, 8.646], [0.984, 4.418, 7.78], [2.964, 1.22, 9.796], [4.386, 8.396, 13.072], [9.368, 2.627, 7.273], [9.09, 0.806, 15.034], [7.318, 6.586, 5.118], [1.026, 5.926, 5.523], [5.529, 4.662, 5.663], [1.359, 9.889, 18.843], [3.717, 6.41, 21.161], [6.204, 1.164, 22.92], [3.717, 9.91, 21.163], [6.344, 3.008, 18.748], [6.246, 6.411, 20.963], [0.999, 6.406, 20.984], [7.872, 2.551, 17.546], [6.203, 4.662, 22.918], [3.404, 1.156, 22.981], [5.61, 1.152, 19.162], [8.644, 8.158, 22.984], [0.958, 4.657, 22.94], [6.204, 8.167, 22.913], [8.973, 2.903, 21.169], [9.001, 5.477, 15.201], [9.095, 8.207, 17.715], [3.723, 7.962, 17.619], [5.058, 8.183, 19.317], [7.764, 6.579, 17.14], [2.431, 3.239, 17.192], [6.246, 9.917, 20.959], [2.256, 6.408, 22.564], [7.85, 10.084, 17.27], [1.214, 6.361, 18.919], [2.767, 6.27, 14.492], [10.091, 1.155, 21.464], [9.348, 1.294, 17.262], [7.497, 9.908, 22.548], [2.478, 6.264, 17.282], [1.0, 9.908, 20.983], [9.733, 3.187, 13.766], [10.321, 4.62, 19.229], [2.255, 2.906, 22.563], [10.27, 6.484, 17.481], [10.088, 4.655, 21.466], [7.632, 4.723, 18.868], [7.496, 6.408, 22.551], [2.255, 9.908, 22.564], [8.973, 9.906, 21.167], [10.35, 8.218, 19.327], [1.246, 7.414, 14.627], [6.248, 2.906, 20.961], [1.243, 2.867, 18.833], [2.393, 8.096, 19.191], [7.582, 8.204, 19.063], [7.496, 2.905, 22.55], [3.404, 8.158, 22.98], [4.835, 4.66, 21.444], [3.755, 4.7, 17.743], [6.484, 6.43, 18.855], [1.001, 2.902, 20.982], [3.719, 2.909, 21.165], [0.819, 9.103, 15.476], [6.254, 9.79, 18.692], [3.644, 4.525, 15.35], [4.834, 8.161, 21.442], [4.836, 1.16, 21.444], [6.938, 8.162, 14.976], [0.96, 8.159, 22.941], [8.642, 4.655, 22.982], [2.378, 4.632, 19.271], [10.089, 8.158, 21.466], [10.388, 3.04, 17.098], [2.245, 1.127, 18.973], [1.884, 2.044, 14.708], [0.96, 1.159, 22.941], [8.646, 1.154, 22.982], [10.144, 1.286, 19.175], [8.974, 6.407, 21.172], [3.403, 4.659, 22.979], [5.039, 6.343, 17.517], [5.315, 3.439, 17.053], [2.236, 9.257, 16.953], [4.973, 9.132, 14.894], [7.925, 9.706, 15.398], [5.098, 4.61, 19.354], [4.072, 5.043, 11.323], [5.34, 3.842, 15.267], [2.739, 1.218, 12.367], [10.436, 9.976, 17.343], [2.121, 3.492, 15.491], [9.134, 4.758, 17.463], [7.477, 1.957, 13.262], [10.117, 4.845, 14.002], [3.892, 7.556, 15.522], [0.067, 5.762, 12.096], [5.185, 2.444, 14.22], [5.645, 0.156, 12.527], [1.199, 10.216, 13.962], [2.752, 5.794, 12.416], [1.238, 4.813, 14.717], [7.443, 6.43, 15.333]]}, "structure_after_r2SCAN": {"cell_angstrom": [10.5, 10.5, 28.0], "elements": "Si Si Si O O Si O Si O O O O O Si O Si O Si O O O Si O O Si O O O O O Si Si Si O Si Si O Si O O O O Si O Si O O O O O Si Si O O O Si Si O O O Si O O Si O O O O O O O O Hf O O O Hf O O O O O O O O O O O Hf Hf O O O O Hf O Hf Hf Hf Hf Hf O O O O Hf O Hf O Hf Hf O O O O Hf O O Hf O Hf Hf Hf O O Hf Hf O Hf Hf O O O O Hf O O O O O O O O O O O Zr Al O Al Al O O Al Zr O Al O O O O O O O Al", "tags": "100000100111101010100010000011111100110000011010001111111110111101101000122212212212222111111221112121211212122211211122211221112212212111221221111111111111111111111", "positions_angstrom": [[8.941, 1.956, 13.41], [4.351, 6.326, 8.6], [2.448, 8.462, 7.751], [2.838, 4.144, 5.911], [7.627, 9.33, 5.053], [5.653, 1.527, 7.5], [5.295, 0.63, 8.768], [7.677, 0.293, 5.747], [6.146, 0.677, 6.181], [0.854, 2.403, 10.638], [8.13, 6.378, 12.12], [5.684, 5.502, 11.737], [9.175, 8.801, 15.367], [7.079, 5.138, 5.853], [6.377, 0.445, 14.771], [1.261, 4.443, 6.16], [3.923, 6.356, 10.114], [0.442, 7.311, 6.101], [4.127, 9.595, 10.531], [1.574, 8.473, 6.367], [0.241, 3.421, 5.359], [9.214, 2.897, 5.676], [1.42, 5.952, 9.844], [8.537, 1.519, 5.016], [8.112, 7.9, 5.683], [5.745, 7.101, 8.441], [7.882, 7.853, 7.304], [10.353, 6.924, 7.552], [9.564, 5.341, 9.596], [9.108, 1.351, 9.517], [0.629, 8.732, 10.339], [10.224, 1.225, 10.689], [6.683, 6.683, 11.386], [9.732, 7.88, 10.433], [7.291, 6.694, 8.293], [4.309, 4.074, 6.589], [6.268, 8.24, 11.402], [6.017, 1.408, 13.485], [3.362, 9.729, 8.099], [4.557, 2.524, 6.901], [8.149, 4.062, 5.291], [8.451, 0.153, 7.165], [8.473, 1.536, 8.033], [9.6, 1.17, 12.167], [3.894, 0.1, 9.311], [7.405, 5.312, 7.445], [1.361, 8.503, 8.942], [3.285, 7.091, 7.665], [7.002, 2.208, 8.103], [9.685, 7.836, 5.249], [5.036, 9.253, 11.795], [9.217, 6.384, 10.854], [7.594, 6.591, 9.911], [1.535, 8.011, 11.487], [4.961, 9.61, 16.83], [2.33, 0.97, 13.65], [2.473, 2.239, 10.862], [0.443, 10.289, 10.526], [3.577, 0.342, 14.452], [4.376, 4.826, 8.024], [1.472, 6.401, 11.407], [6.144, 5.445, 14.712], [3.302, 3.6, 10.996], [0.338, 5.673, 8.631], [0.984, 4.418, 7.78], [2.964, 1.366, 9.585], [4.242, 8.472, 12.941], [9.368, 2.627, 7.273], [8.971, 1.016, 14.83], [7.318, 6.586, 5.118], [1.026, 5.926, 5.523], [5.529, 4.662, 5.663], [1.195, 10.083, 18.565], [3.552, 6.616, 20.864], [6.039, 1.37, 22.623], [3.552, 10.115, 20.866], [6.189, 3.208, 18.458], [6.081, 6.616, 20.666], [0.834, 6.612, 20.688], [7.726, 2.746, 17.288], [6.038, 4.867, 22.621], [3.24, 1.362, 22.684], [5.45, 1.359, 18.886], [8.479, 8.364, 22.687], [0.794, 4.862, 22.644], [6.039, 8.372, 22.616], [8.808, 3.109, 20.872], [8.846, 5.665, 15.011], [8.926, 8.414, 17.459], [3.572, 8.173, 17.367], [4.902, 8.392, 19.037], [7.592, 6.814, 16.874], [2.302, 3.38, 16.916], [6.081, 10.123, 20.662], [2.091, 6.613, 22.267], [7.7, 10.288, 17.035], [1.058, 6.552, 18.618], [2.588, 6.484, 14.427], [9.926, 1.361, 21.167], [9.201, 1.502, 16.998], [7.332, 10.114, 22.251], [2.314, 6.447, 16.929], [0.836, 10.114, 20.686], [9.541, 3.412, 13.57], [10.164, 4.824, 18.939], [2.09, 3.111, 22.267], [10.106, 6.698, 17.211], [9.923, 4.86, 21.169], [7.467, 4.935, 18.563], [7.332, 6.614, 22.254], [2.09, 10.113, 22.268], [8.808, 10.112, 20.87], [10.192, 8.436, 19.043], [1.058, 7.616, 14.396], [6.083, 3.112, 20.664], [1.091, 3.062, 18.548], [2.23, 8.267, 18.922], [7.423, 8.408, 18.808], [7.331, 3.11, 22.253], [3.239, 8.363, 22.683], [4.67, 4.865, 21.148], [3.609, 4.878, 17.444], [6.322, 6.636, 18.57], [0.836, 3.107, 20.685], [3.554, 3.114, 20.868], [0.653, 9.311, 15.224], [6.098, 10.001, 18.425], [3.511, 4.685, 15.091], [4.669, 8.367, 21.145], [4.671, 1.365, 21.147], [6.796, 8.387, 14.719], [0.795, 8.364, 22.644], [8.478, 4.86, 22.685], [2.224, 4.84, 18.962], [9.924, 8.363, 21.169], [10.244, 3.229, 16.82], [2.081, 1.319, 18.698], [1.754, 2.293, 14.312], [0.795, 1.365, 22.644], [8.481, 1.36, 22.686], [9.987, 1.486, 18.913], [8.809, 6.613, 20.875], [3.238, 4.865, 22.682], [4.864, 6.538, 17.256], [5.186, 3.629, 16.757], [2.066, 9.449, 16.695], [4.857, 9.362, 14.682], [7.79, 9.924, 15.167], [4.933, 4.793, 19.059], [4.03, 5.124, 11.309], [5.213, 4.044, 14.982], [2.748, 1.269, 12.122], [10.279, 10.186, 17.073], [1.979, 3.665, 15.229], [8.976, 4.953, 17.17], [7.39, 2.038, 12.954], [9.979, 5.06, 13.808], [3.757, 7.806, 15.321], [-0.008, 5.862, 12.034], [5.113, 2.664, 13.907], [5.56, 0.188, 12.436], [1.109, 10.403, 13.724], [2.682, 5.85, 12.375], [1.053, 5.016, 14.607], [7.306, 6.649, 15.078]]}, "run_times": ["melt and quench of 2 cells with the learned potential PET-MAD, 64 runs (165 atoms): 2,112 to 6,407 s each on 4 vCPUs (AMD EPYC, Intel Xeon).", "r²SCAN relaxation, 128 runs (165 atoms): 99 to 1,020 s each on 16 vCPUs (AMD EPYC, Intel Xeon).", "HSE06 single point, 3 runs (165 atoms): 383 to 416 s each on 16 vCPUs (AMD EPYC)."]}